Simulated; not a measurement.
{"formula": "Eu3Rh", "space_group": "Pnma", "property": "relaxed structure and formation energy", "method": {"name": "r²SCAN", "program": "dft", "known_error": "On alloys and other crystals with few anions or none in our tests, it missed measured formation enthalpies by 0.05 eV per atom and volumes by 1.5% on average. Its competing phases and elements may have used any of our builds. Put on one zero, their energies agreed within 0.13 meV per atom in nine of ten, but about one magnetic run in fifty ended in another state."}, "notes": ["A learned potential took the relaxation's first steps, and DFT finished it. No distortion of lower symmetry was looked for, except any that an order of spins or orbitals brings, so the crystal may be unstable against one.", "The hull is built from a list of measured and predicted phases of these elements, in the same method. Most of those were relaxed by a learned potential and then loosely by DFT, which in a few left the potential's cell as it was.", "In our tests the cohesive energies of 22 transition metals missed by 0.4 eV per atom on average, and a compound carries its elements' errors in proportion.", "The states at the Fermi level are averaged over about 0.1 eV.", "A label such as Eu1 counts that element's sites, in the structure's order.", "The formation energy is relative to distorted bcc Eu (antiferromagnetic in r²SCAN) and fcc Rh.", "Our list of phases has no other structure of this formula, so none was compared.", "r²SCAN puts Eu's filled 4f levels too high, which narrows the gap of a compound of divalent Eu or closes it, and its volume can be 5% too small.", "r²SCAN can choose the wrong magnetic order in a metal."], "values": {"formation_energy_eV_per_atom": -0.329, "energy_above_hull_meV_per_atom": 0, "cohesive_energy_eV_per_atom": 3.33, "band_gap_eV": 0.0, "states_at_fermi_level_per_eV_per_atom": 0.91, "unenhanced_sommerfeld_coefficient_mJ_per_K2_per_mol_of_atoms": 2.14, "density_g_per_cm3": 7.52, "volume_Å3_per_atom": 30.84, "magnetic_order": "ferromagnetic", "kind_of_order_is_decided_in_this_method": true, "net_moment_μB_per_formula_unit": 22.0, "dimensions_of_bonding": 3, "is_polar": false, "nearest_neighbours_Å": {"Eu–Rh": 2.86}, "neighbours": {"Eu1": "2 Rh at 2.86 and 2.92 Å (141° apart) and 6 Eu (2 at 3.72, 2 at 3.76 and 2 at 3.78 Å)", "Eu2": "3 Rh (1 at 2.97, 1 at 3.09 and 1 at 3.39 Å) and 7 Eu at 3.55 to 3.78 Å", "Rh": "8 Eu at 2.86 to 3.39 Å"}, "lowest_mixture_of_other_formulas": [{"formula": "Eu5Rh2", "space_group": "C2/c", "share_of_atoms": 0.875, "formation_energy_eV_per_atom": -0.373, "structure_is_by_analogy": true}, {"formula": "Eu", "share_of_atoms": 0.125}], "energy_above_that_mixture_meV_per_atom": -3}, "structure": {"cell": {"a": 7.673, "b": 9.713, "c": 6.621}, "sites": [["Eu", "4c", 0.0435, 0.25, 0.1429], ["Eu", "8d", 0.1715, 0.0672, 0.6642], ["Rh", "4c", 0.3805, 0.25, 0.9588]], "relaxed_in": "r²SCAN", "before_relaxation": {"source": "a calculated one from the Materials Project", "space_group": "Pnma", "cell": {"a": 7.717, "b": 9.736, "c": 6.625}, "sites": [["Eu", "4c", 0.0428, 0.25, 0.1402], ["Eu", "8d", 0.1712, 0.0673, 0.6625], ["Rh", "4c", 0.3804, 0.25, 0.9571]]}}, "notes_on_the_results": {"notes": ["The relaxed crystal is itself among the listed phases, one from the Materials Project, and the Materials Project or the COD lists a sample in its space group."]}, "run_times": {"relaxation_and_ground_state": ["r²SCAN single point (16 atoms, 24 k-points, spin-polarised): 2.5 min on 4 vCPUs (AMD EPYC).", "r²SCAN relaxation, 2 runs (16 atoms, 72 k-points, spin-polarised): 64 s (4 steps) and 71 s (6 steps) on 16 vCPUs.", "r²SCAN single point, 13 runs (spin-polarised): from 18 s (16 atoms, 96 k-points, light settings) to 84 s (32 atoms, 50 k-points, light settings) on 16 vCPUs (AMD EPYC), summing to 8.3 min.", "r²SCAN single point with band energies (16 atoms, 180 k-points, bands at 114 k-points, spin-polarised): 90 s on 16 vCPUs (AMD EPYC).", "Together these used 3.4 vCPU-hours."]}}